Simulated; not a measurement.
{"formula": "Y5ScIr6", "space_group": "Cmmm", "property": "relaxed structure and formation energy", "method": {"name": "r²SCAN", "program": "our DFT code", "known_error": "On alloys and other crystals with few anions or none in our tests, it missed measured formation enthalpies by 0.05 eV per atom and volumes by 1.5% on average. Its competing phases and elements may have used any of our builds. Put on one zero, their energies agreed within 0.13 meV per atom in nine of ten, but about one magnetic run in fifty ended in another state."}, "notes": ["The values with spin–orbit coupling rest on a further run, with no atom moved. All the others leave it out. In our tests on six compounds, our DFT code and VASP differed by 0.01 eV per atom on average in the coupling's effect on the formation energy.", "The hull is built from a list of measured and predicted phases of these elements, in the same method. Most of those were relaxed by a learned potential and then loosely by DFT, which in a few left the potential's cell as it was.", "In our tests the cohesive energies of 22 transition metals missed by 0.4 eV per atom on average, and a compound carries its elements' errors in proportion.", "The states at the Fermi level are averaged over about 0.1 eV.", "A label such as Y1 counts that element's sites, in the structure's order.", "The formation energy is relative to hcp Y (ferromagnetic in r²SCAN, unlike the real metal; the moments lower that metal by about 40 meV per Y atom), hcp Sc (ferromagnetic in r²SCAN, unlike the real metal; the moments lower that metal by about 40 meV per Sc atom) and fcc Ir.", "Our list of phases has no other structure of this formula, so none was compared."], "caution": "Some of these results are doubtful; see the notes after them.", "structure": {"cell": {"a": 4.714, "b": 14.157, "c": 6.962}, "sites": [["Y", "2a", 0, 0, 0], ["Y", "4i", 0, 0.3336, 0], ["Y", "4j", 0, 0.3345, 0.5], ["Sc", "2d", 0, 0, 0.5], ["Ir", "4l", 0, 0.5, 0.2603], ["Ir", "8n", 0, 0.1631, 0.2553]], "relaxed_in": "r²SCAN", "before_relaxation": {"source": "a calculated one from the Alexandria database", "space_group": "P2/m", "cell": {"a": 4.877, "b": 6.62, "c": 7.654, "beta": 107.02}, "sites": [["Y", "1a", 0, 0, 0], ["Y", "2m", 0.3334, 0, 0.6663], ["Y", "2n", 0.3337, 0.5, 0.6682], ["Sc", "1b", 0, 0.5, 0], ["Ir", "2j", 0.5, 0.2595, 0], ["Ir", "4o", 0.1626, 0.2549, 0.3248]]}}, "values": {"formation_energy_eV_per_atom": -0.882, "energy_above_hull_meV_per_atom": 24, "cohesive_energy_eV_per_atom": 6.5, "band_gap_eV": 0.0, "states_at_fermi_level_per_eV_per_atom": 0.3, "unenhanced_sommerfeld_coefficient_mJ_per_K2_per_mol_of_atoms": 0.71, "density_g_per_cm3": 11.74, "volume_Å3_per_atom": 19.36, "magnetic_order": "none", "formation_energy_with_spin_orbit_eV_per_atom": -0.854, "band_gap_with_spin_orbit_eV": 0.0, "states_at_fermi_level_with_spin_orbit_per_eV_per_atom": 0.29, "dimensions_of_bonding": 3, "is_polar": false, "nearest_neighbours_Å": {"Sc–Ir": 2.87, "Y–Ir": 2.88}, "neighbours": {"Y1": "8 Ir (4 at 2.91 and 4 at 2.97 Å), 4 Y at 3.33 Å and 2 Sc at 3.48 Å", "Y2": "8 Ir (4 at 2.95, 2 at 2.97 and 2 at 3.00 Å) and 6 Y (2 at 3.33, 2 at 3.34 and 2 at 3.48 Å)", "Y3": "8 Ir (2 at 2.88, 4 at 2.91 and 2 at 2.97 Å), 2 Sc at 3.32 Å and 4 Y (2 at 3.36 and 2 at 3.48 Å)", "Sc": "8 Ir (4 at 2.87 and 4 at 2.89 Å) and 6 Y (4 at 3.32 and 2 at 3.48 Å)", "Ir1": "6 Y (2 at 2.88 and 4 at 2.97 Å), 2 Sc at 2.89 Å and 5 Ir (4 at 3.30 and 1 at 3.34 Å)", "Ir2": "1 Sc at 2.87 Å, 7 Y at 2.91 to 3.00 Å and 5 Ir (2 at 3.30 and 3 at 3.41 Å)"}, "lowest_mixture_of_other_formulas": [{"formula": "Y4Ir3", "space_group": "R-3m", "share_of_atoms": 0.583, "formation_energy_eV_per_atom": -0.859, "structure_is_from": "Alexandria"}, {"formula": "YIr2", "space_group": "Fd-3m", "share_of_atoms": 0.25, "formation_energy_eV_per_atom": -0.872, "structure_is_from": "the Materials Project"}, {"formula": "ScIr", "space_group": "Pm-3m", "share_of_atoms": 0.167, "formation_energy_eV_per_atom": -1.122, "structure_is_from": "the Materials Project"}], "energy_above_that_mixture_meV_per_atom": 24}, "notes_on_the_results": {"notes": ["DFT reaches this structure both by itself and after a learned potential has taken the relaxation's first steps. No distortion of lower symmetry was looked for, except any that an order of spins or orbitals brings, so the crystal may be unstable against one.", "The crystal's relaxation began in space group P2/m with 12 atoms in the primitive cell, and ended within 0.03 Å of the higher symmetry of space group Cmmm.", "Weak moments appear on a coarse mesh of k-points, but not on the finest. That is from parallel spins. Another start keeps up to 0.22 μB on an atom in its final run, but isn't counted as lower."]}, "run_times": {"relaxation_and_ground_state": ["The learned potential PET-MAD, first guess at the structure, which DFT may not use (12 atoms): 12 s on 4 vCPUs (AMD EPYC).", "Our DFT code, r²SCAN single point, 3 runs (12 atoms): from 17 s (144 k-points, light settings) to 22 s (40 k-points, spin-polarised) on 4 vCPUs (Intel Xeon), summing to 59 s.", "Our DFT code, r²SCAN single point, 46 runs (spin-polarised): from 17 s (12 atoms, 160 k-points, light settings) to 2.0 min (24 atoms, 80 k-points, light settings) on 16 vCPUs, summing to 41 min.", "Our DFT code, r²SCAN relaxation, 9 runs: from 15 s (12 atoms, 60 k-points, spin-polarised, 4 steps) to 6.0 min (24 atoms, 192 k-points, spin-polarised, 4 steps) on 16 vCPUs, summing to 18 min.", "Our DFT code, r²SCAN single point with band energies (12 atoms, 192 k-points, bands at 302 k-points): 26 s on 16 vCPUs (Intel Xeon).", "Our DFT code, r²SCAN single point with density of states (12 atoms, 72 k-points, 576-point k-mesh for the density of states): 20 s on 16 vCPUs (Intel Xeon).", "Our DFT code, r²SCAN+SOC single point with density of states (12 atoms, 72 k-points, 576-point k-mesh for the density of states): 39 s on 16 vCPUs (Intel Xeon).", "Together these used 16 vCPU-hours."]}}